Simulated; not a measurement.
{"formula": "CsK2AlO3", "space_group": "C2/m", "property": "electric field gradients and quadrupole couplings", "method": {"name": "r²SCAN", "program": "dft", "known_error": "In our tests on 74 crystals, 83 quadrupole couplings of various elements lay typically 10% from the measured ones, and within 25% four times in five, though small ones can be far off."}, "notes": ["The gradients are for atoms at rest. Vzz is the tensor's principal value of largest size. A coupling is the size of eQVzz/h, for the isotope's tabulated quadrupole moment Q (Stone, IAEA, INDC(NDS)-0833, 2021). A site's number counts its element's sites in the structure's order.", "The remaining notes are on the crystal's structure and ground state.", "The gap in r²SCAN is typically 20 to 30% too narrow, by our tests."], "caution": "Some of these results are doubtful; see the notes after them.", "values": {"sites": {"Cs": {"Vzz_1e21_V_per_m2": 4.04, "asymmetry": 0.93, "isotope": "133Cs", "quadrupole_coupling_size_MHz": 0.335, "highest_NQR_line_MHz": 0.065}, "K1": {"Vzz_1e21_V_per_m2": -1.88, "asymmetry": 0.74, "isotope": "39K", "quadrupole_coupling_size_MHz": 2.74, "highest_NQR_line_MHz": 1.49}, "K2": {"Vzz_1e21_V_per_m2": 2.68, "asymmetry": 0.95, "isotope": "39K", "quadrupole_coupling_size_MHz": 3.91, "highest_NQR_line_MHz": 2.23}, "Al": {"Vzz_1e21_V_per_m2": 2.9, "asymmetry": 0.04, "Vzz_axis": "at 90° to its shortest bond (to O)", "isotope": "27Al", "quadrupole_coupling_size_MHz": 10.3, "highest_NQR_line_MHz": 3.08}, "O1": {"Vzz_1e21_V_per_m2": 2.37, "asymmetry": 0.0, "isotope": "17O", "quadrupole_coupling_size_MHz": 1.47, "highest_NQR_line_MHz": 0.441}, "O2": {"Vzz_1e21_V_per_m2": -1.72, "asymmetry": 0.82, "isotope": "17O", "quadrupole_coupling_size_MHz": 1.06, "highest_NQR_line_MHz": 0.29}}}, "structure": {"cell": {"a": 6.838, "b": 11.49, "c": 6.929, "beta": 104.22}, "sites": [["Cs", "4g", 0, 0.2103, 0], ["K", "4h", 0, 0.2859, 0.5], ["K", "4i", 0.1371, 0, 0.3641], ["Al", "4i", 0.3584, 0, 0.8353], ["O", "4i", 0.3653, 0, 0.1021], ["O", "8j", 0.2446, 0.1242, 0.7066]], "relaxed_in": "r²SCAN", "starting_structure": "a calculated one, made by putting other elements into a structure from the Materials Project or the Crystallography Open Database and relaxing it with the learned potential PET-OMat"}, "ground_state": {"method": "r²SCAN", "program": "dft", "energy_above_hull_meV_per_atom": 3, "magnetic_order": "none"}, "notes_on_the_results": {"notes": ["By Löwdin's projections, Al's p orbital along the axis of Vzz holds 0.46 electrons, and the two across it 0.45 each on average. These counts move charge from anions to cations, so they compare only between sites with like neighbours, and to about 0.03 electron. In our tests an imbalance of under 0.2 electron followed the gradient poorly.", "Where the asymmetry is near 1, Vzz's sign and axis say little."]}, "run_times": {"this_property": ["r²SCAN single point with electric field gradients (14 atoms, 160 k-points): 4 s on 16 vCPUs (AMD EPYC).", "r²SCAN single point (14 atoms, 160 k-points): 12 s on 16 vCPUs (Intel Xeon).", "Together these used 4.3 vCPU-minutes."]}}